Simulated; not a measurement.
{"formula": "Mg3Au4Al2", "space_group": "C2/m", "property": "Bader charges", "method": {"name": "r²SCAN, with Bader's analysis of the density", "program": "our DFT code", "known_error": "In our tests on over 100 crystals, our DFT code's and VASP's mean charges of an element differed by 0.01 e in the median, and by about 0.3 e at most, in perchlorates, where our DFT code's match a calculation with all the electrons."}, "notes": ["Sites are numbered by element in the order of the structure's list, and are given only where an element's atoms differ by 0.05 e or more.", "A Bader charge is not an oxidation state: in a salt it's usually smaller, and in an alloy it also counts how the atoms share the space.", "Our own script averages the atoms' charges, and gives any maximum of the density on a bond between two like atoms of a non-metal or metalloid to those atoms.", "Electrons between the atoms, as in an electride, count as an atom's unless the density has a maximum there.", "The values leave out spin–orbit coupling."], "values": {"mean_charges_e": {"Mg": 1.62, "Au": -2.05, "Al": 1.67}, "charges_of_unlike_sites_e": {"Au1": -2.35, "Au2": -1.75}, "mean_basin_volumes_Å3": {"Mg": 6.0, "Au": 31.2, "Al": 8.7}}, "structure": {"cell": {"a": 10.406, "b": 4.38, "c": 8.394, "beta": 123.01}, "sites": [["Mg", "2a", 0, 0, 0], ["Mg", "4i", 0.3506, 0, 0.3118], ["Au", "4i", 0.0647, 0, 0.3882], ["Au", "4i", 0.2902, 0, 0.9297], ["Al", "4i", 0.3538, 0, 0.6818]], "relaxed_in": "r²SCAN", "starting_structure": "a calculated one from the Alexandria database"}, "ground_state": {"method": "r²SCAN", "program": "our DFT code", "energy_above_hull_meV_per_atom": 70, "magnetic_order": "none"}, "run_times": {"this_property": ["Our DFT code, r²SCAN single point with Bader charges (9 atoms, 576 k-points): 11 s on 16 vCPUs (AMD EPYC)."]}}